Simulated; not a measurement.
{"formula": "CaNiGe2O6", "space_group": "C2/c", "property": "altermagnetism and spin splitting", "method": {"name": "r²SCAN+U (U = 2.4 eV on Ni)", "program": "dft", "known_error": "Its classing of a given order agreed with a second analysis for all 137 antiferromagnets in our tests, so it is as sure as the calculated order and structure."}, "notes": ["The remaining notes are on the crystal's structure and ground state.", "In our tests on oxides of divalent Mn or Ni, the gap in r²SCAN with a U was mostly too narrow, by up to 1.8 eV.", "r²SCAN+U can choose the wrong magnetic order, or give one to a crystal that really has none."], "structure": {"cell": {"a": 10.123, "b": 8.917, "c": 5.414, "beta": 105.36}, "sites": [["Ca", "4e", 0, 0.1973, 0.25], ["Ni", "4e", 0, 0.5877, 0.25], ["Ge", "8f", 0.2152, 0.0987, 0.7763], ["O", "8f", 0.108, 0.4098, 0.1328], ["O", "8f", 0.1371, 0.2645, 0.6587], ["O", "8f", 0.1402, 0.0299, 0.0183]], "relaxed_in": "r²SCAN+U (U = 2.4 eV on Ni)", "starting_structure": "a calculated one from the Materials Project"}, "values": {"is_altermagnet": false, "largest_spin_moment_within_a_sphere_μB": 1.72}, "measured": ["Measured: ordered moment 2.09 μB (for Ni, 1.4 K, neutron powder diffraction)."], "ground_state": {"method": "r²SCAN+U", "program": "dft", "energy_above_hull_meV_per_atom": 6, "magnetic_order": "antiferromagnetic"}, "notes_on_the_results": {"notes": ["In the calculated order, spins are parallel out to 5.41 Å, and opposed in all of the Ni–Ni pairs at 5.84 Å and in all at 6.75 Å. The real crystal's pattern can be another.", "It isn't an altermagnet, since a translation takes one spin's atoms to the other's, which makes the two spins' bands the same at every k-point. None of the orders that were searched is one."]}}